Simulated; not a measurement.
{"step": "Co(acac)2* → Co(CH3C(O)CHC(CH2)O)(acac)* + H*", "abbreviations": {"acac": "acetylacetonate, C5H7O2"}, "face": "Co(0001)", "about": "Part of a network of reactions for the thermal atomic layer deposition of Co on itself. The slab was cut from the crystal at rev-vdW-DF2's lattice (a = 2.478, c = 4.003 Å), and is 6.0 Å thick, with its lowest 50% of atoms held. It's a magnet in rev-vdW-DF2, with up to 1.7 μB on an atom, and the learned potentials that proposed its structures take no spin. In rev-vdW-DF2's tests of this slab with Cl, CO and an adatom, a finer k-mesh than the energies' moved an energy of adsorption by up to 0.02 eV (1.2%), a wider cell (where the site was the same) by 0.01 eV (0.7%), and more held layers by 0.02 eV (0.9%), where the percentages are of those energies' mean size. r²SCAN+rVV10 makes the clean slab a stronger magnet than rev-vdW-DF2 does (1.80 μB an atom against 1.67), and can stand apart on it: counted from CH₄ and H₂, it puts a C atom 0.67 eV higher, against at most 0.13 on the pure metals without spin.", "method": "Plane-wave PAW DFT in our DFT code. rev-vdW-DF2 made the structures and vibrations, from starts that learned potentials proposed, and r²SCAN+rVV10, optB88-vdW and RPBE are single points on those structures. optB88-vdW is close kin to rev-vdW-DF2, so their agreement shows little, and RPBE has no dispersion, so it binds large fragments too weakly. A star marks what is adsorbed. Each fragment is alone in its cell on a clean face, where a film that grows is crowded and rough. Energies are electronic, with no zero-point energy unless they say so. The slab is Co100, with its lowest 50 atoms held, in a cell of 1.33 nm² by 22.5 Å, with a dipole correction. Its k-mesh is 2×2 shifted for structures and 2×2 shifted for energies, which are extrapolated from a Gaussian smearing of 0.2 eV. Each energy had a search for lower electronic states. rev-vdW-DF2's also tested for a magnet, and the other methods have spin only where it found one. Wavenumbers are with the slab held still, so by the reduced mass the stretch of a bond to one of its atoms is too low, by up to about half where that atom is much the lighter. Reactants and products are each at their lowest found, and apart, from runs that aren't among those timed here. For a metal complex that any cycle doses, a whole silane, H2, O2, O3 and N2O, that is only among the forms in which it lands from the gas. Free molecules and solids were relaxed in rev-vdW-DF2 too, in cells and meshes of their own, and each method has one cutoff for them and the slab. Atoms count as bonded within 1.22 times the sum of their covalent radii plus 0.1 Å, and hollows of different stacking aren't told apart.", "search": "The learned potential PET-MAD began 18 scans and 40 guesses with the bonds half made, and refined the lowest, which it also tried at 24 other places. Another learned potential climbed from 32 copies of the lowest tops. DFT tried 3 of the lowest paths, and a lower one may exist. Moves between sites and conformers are taken to be faster than the step. One calculator jumped between all these structures, which is the likely cause of any warning on its trajectory's energy.", "known_errors": ["Against 15 barriers of small molecules on Ru, Rh, Ir and NiAl, derived from measurements (three are those of functionals that match molecular beams, one of them RPBE), the mean absolute error was 0.41 eV (46% of the mean size) in rev-vdW-DF2, 0.50 (55%) in r²SCAN+rVV10, 0.35 (39%) in optB88-vdW and 0.16 (18%) in RPBE. On average rev-vdW-DF2 put the 7 from the gas 0.56 eV (77%) too low, the 5 splittings on the surface 0.29 eV (31%) too low and the 3 recombinations 0.28 eV (22%) too high. In rev-vdW-DF2, 29 differences between them of over 0.2 eV (0.87 on average) were 58% off, and 86% had the right sign. So rev-vdW-DF2 missed our pass mark (0.2 eV and 25%, with differences under 50% off and 85% right in sign). RPBE met it. Trends between faces are barely tested. No measured case had a halogen, a precursor or a large ligand, or was on Mo or a silicide.", "In all 26 whole reactions that were checked against tabulated enthalpies (of metal halides, carbonyls and RuO₄), all four methods put the way from the gaseous precursor to the film too far uphill, by a mean 1.6 to 1.9 eV a molecule (47% to 57% of the mean size). Their spread doesn't show this error, and how it's shared among the steps is unknown.", "A random 162 steps were searched again on PET-MAD alone, about three times as hard and from another seed. In rev-vdW-DF2 its top was over 0.1 eV lower (about 14% of a typical barrier) in 24, and that much higher in 11. Only 10 of the lower ones were converged saddles that lead to the products, and those were at most 0.5 eV lower.", "As a test of the program alone, VASP made r²SCAN+rVV10 single points on the same structures for 1099 steps of smaller fragments without spin. Its barriers differed from our DFT code's by a mean 0.004 eV (0.6% of their mean size), and by at most 0.03."], "outcome": "The top is a saddle that was converged on DFT's forces, with a negative curvature along its mode. DFT relaxations from its two sides gave the structures before and after it. Those could stop at 0.05 eV/Å, so either may be a shelf and no true minimum.", "top_above_the_reactants_eV": {"rev-vdW-DF2": 0.32, "r²SCAN+rVV10": 0.38, "optB88-vdW": 0.43, "RPBE": 0.6, "range": "0.28 eV, 65% of their mean size (0.11 eV without RPBE)"}, "top_above_the_free_molecule_eV": {"rev-vdW-DF2": -2.25, "r²SCAN+rVV10": -2.25, "optB88-vdW": -2.08, "RPBE": 1.86, "range": "4.11 eV, 195% of their mean size (0.17 eV without RPBE)", "signs": "differ, but only by RPBE's"}, "reaction_energy_eV": {"rev-vdW-DF2": -0.37, "r²SCAN+rVV10": -0.37, "optB88-vdW": -0.29, "RPBE": -0.11, "range": "0.26 eV, 91% of their mean size (0.08 eV without RPBE)", "signs": "agree"}, "rates": {"about": "By transition-state theory, at kT/h over the highest in free energy of the top and the two sides, with no tunnelling, diffusion or count of equivalent paths. Where two fragments meet, a constant is per site, and is to be multiplied by both coverages. The adsorbate's atoms vibrate harmonically on a rigid slab, with imaginary modes and those under 50 cm⁻¹ raised to that, which understates the entropy of what is loosely bound.", "°C": [200, 300, 400], "forward": {"rev-vdW-DF2_zero_point_change_to_the_top_eV": -0.14, "rev-vdW-DF2_prefactor_over_the_top_at_300_°C_per_s": "3.1e+12", "log10_rate_constant_per_s": {"rev-vdW-DF2": [10.5, 10.9, 11.2], "r²SCAN+rVV10": [9.9, 10.4, 10.7], "optB88-vdW": [9.4, 9.9, 10.4], "RPBE": [7.6, 8.5, 9.1], "range": [2.9, 2.4, 2.1], "range_without_RPBE": [1.1, 1.0, 0.8]}}, "backward": {"rev-vdW-DF2_zero_point_change_to_the_top_eV": -0.02, "rev-vdW-DF2_prefactor_over_the_top_at_300_°C_per_s": "8.3e+12", "log10_rate_constant_per_s": {"rev-vdW-DF2": [5.7, 7.0, 7.9], "r²SCAN+rVV10": [5.1, 6.5, 7.5], "optB88-vdW": [5.4, 6.7, 7.7], "RPBE": [5.6, 6.9, 7.8], "range": [0.6, 0.5, 0.4], "range_without_RPBE": [0.6, 0.5, 0.4]}}, "from_the_gas": {"about": "Of an ideal gas that is trapped at every collision, and then either leaves or takes this step, on 15 sites a nm².", "collisions_per_site_and_s_at_10_Pa": [5000.0, 4600.0, 4200.0], "log10_chance_per_collision": {"rev-vdW-DF2": [0.0, 0.0, 0.0], "r²SCAN+rVV10": [0.0, 0.0, 0.0], "optB88-vdW": [0.0, 0.0, 0.0], "RPBE": [-26.6, -23.4, -21.1], "range": [26.6, 23.4, 21.1], "range_without_RPBE": [0.0, 0.0, 0.0]}}}, "in_rev-vdW-DF2": {"apart": {"Co(acac)2*": "Co to 2 Co; C to 1 Co (×5); O to 1 Co (×3)", "Co(CH3C(O)CHC(CH2)O)(acac)*": "Co to 3 Co; C to 1 Co (×5); O to 1 Co (×3); C to 2 Co", "H*": "H to 3 Co"}, "along_the_path": {"before": {"eV_against_the_top_on_the_structures_mesh": -0.23, "parting_C11–H12_Å": 1.1, "bonded": "Co to 3 Co; O to 1 Co (×2); C to 1 Co (×3); C to 2 Co"}, "top": {"eV_against_the_top_on_the_structures_mesh": 0.0, "parting_C11–H12_Å": 1.46, "bonded": "Co to 3 Co; O to 1 Co (×3); C to 1 Co (×5); H to 1 Co; C to 2 Co"}, "after": {"eV_against_the_top_on_the_structures_mesh": -0.27, "parting_C11–H12_Å": 2.16, "bonded": "Co to 3 Co; O to 1 Co (×2); C to 1 Co (×4); H to 3 Co; C to 2 Co"}}, "at_the_top": {"bonds_to_the_slab_Å": {"Co1–Co(s)": [2.39, 2.6, 2.7], "O7–Co(s)": [2.09], "C8–Co(s)": [2.13], "C10–Co(s)": [2.21], "C11–Co(s)": [2.14], "H12–Co(s)": [1.6], "O15–Co(s)": [2.01], "C20–Co(s)": [2.05], "O21–Co(s)": [2.19], "C22–Co(s)": [2.19, 2.27], "C24–Co(s)": [2.17]}, "own_bonds_Å": {"C2–C6": 1.5, "Co1–O7": 1.89, "C6–O7": 1.33, "C6–C8": 1.41, "C8–C10": 1.45, "C10–C11": 1.46, "Co1–O15": 1.9, "C10–O15": 1.36, "C16–C20": 1.51, "Co1–O21": 1.88, "C20–O21": 1.36, "C20–C22": 1.46, "C22–C24": 1.46, "C24–C25": 1.51, "Co1–O29": 1.85, "C24–O29": 1.33}, "bader_charge_e": -1.25, "bader_charges_e": {"Co1": 0.96, "C2": 0.01, "C6": 0.59, "O7": -1.08, "C8": -0.12, "C10": 0.48, "C11": -0.11, "O15": -1.06, "C16": 0.03, "C20": 0.47, "O21": -1.04, "C22": -0.17, "C24": 0.56, "C25": 0.03, "O29": -1.05}, "work_function_eV": {"clean": 5.22, "with_it": 3.99}, "d_band_centre_of_the_bonded_atoms_when_clean_eV": -1.39, "moment_of_the_cell_μB": {"clean": 165.6, "with_it": 163.52}, "largest_move_of_a_slab_atom_Å": 0.19, "wavenumbers_cm-1": "808i 62 75 92 111 118 132 164 171 175 185 192 201 228 241 249 257 259 263 275 291 312 331 350 355 373 404 413 437 443 454 484 537 556 589 632 659 666 779 803 848 862 883 905 908 959 984 986 991 997 1000 1051 1068 1098 1133 1175 1213 1239 1262 1275 1318 1338 1342 1346 1350 1397 1399 1401 1403 1417 1421 1423 1460 1591 2898 2906 2910 2958 2959 2980 2987 2993 3010 3018 3032 3063 3072", "structure_Å": "Co1 0.00 0.00 2.01; C2 2.35 3.30 2.97; H3 2.25 4.40 2.94; H4 3.30 3.01 2.49; H5 2.40 2.97 4.02; C6 1.18 2.62 2.33; O7 1.36 1.31 2.16; C8 -0.06 3.28 2.22; H9 -0.09 4.30 2.60; C10 -1.33 2.62 2.02; C11 -2.57 3.33 2.31; H12 -3.40 3.89 1.25; H13 -2.44 4.27 2.85; H14 -3.35 2.68 2.74; O15 -1.41 1.27 1.98; C16 -2.30 -3.29 2.89; H17 -2.24 -4.38 2.77; H18 -3.31 -2.95 2.62; H19 -2.13 -3.04 3.96; C20 -1.25 -2.60 2.05; O21 -1.40 -1.24 2.07; C22 0.07 -3.22 1.96; H23 0.08 -4.26 2.31; C24 1.32 -2.52 2.21; C25 2.39 -3.22 3.01; H26 2.18 -3.08 4.09; H27 3.38 -2.79 2.80; H28 2.41 -4.30 2.79; O29 1.37 -1.19 2.34; Co(s) 0.20 -0.92 -0.18; Co(s) -1.13 1.18 -0.01; Co(s) 1.46 1.19 0.07; Co(s) 0.22 3.41 0.10; Co(s) -2.32 3.37 0.19; Co(s) -1.06 -3.12 0.08; Co(s) -2.30 -0.99 0.09; Co(s) 1.38 -3.08 0.12"}}, "notes": ["Whatever has over nine atoms other than H is in a wider cell than the rest. Each energy is taken against its own cell's clean slab.", "In RPBE the reactant lies above the free molecule at this structure, so that method's rates here mean little."], "doubts": ["Some of these results are doubtful; see the notes after them."], "notes_on_the_results": {"doubts": ["Co(acac)2* changes the cell's moment by -1.5 μB in rev-vdW-DF2, but by +0.7 in r²SCAN+rVV10, so their magnetic states may differ.", "Co(CH3C(O)CHC(CH2)O)(acac)* changes the cell's moment by -1.7 μB in rev-vdW-DF2, but by +1.0 in r²SCAN+rVV10, so their magnetic states may differ.", "The top changes the cell's moment by -2.1 μB in rev-vdW-DF2, but by +0.9 in r²SCAN+rVV10, so their magnetic states may differ.", "Each method takes the free molecule at its own lowest spin, with 1 unpaired electron in rev-vdW-DF2, but 3 in r²SCAN+rVV10. On the surface they all began from rev-vdW-DF2's spin, so one that favours another may bind it too weakly, by up to several tenths of an eV.", "On PET-MAD the molecule broke as it landed in 18 of 112 tries, so it probably also has a faster way to split than this one."]}, "run_times": ["a search for a fragment's poses with the learned potential PET-MAD (129 atoms): 3,472 s on 16 vCPUs (Intel Xeon).", "a search for a step's saddles with the learned potential PET-MAD (129 atoms): 1,869 s on 16 vCPUs (Intel Xeon).", "rev-vdW-DF2 search for a saddle and its ends in our DFT code, with the learned potential PET-MAD choosing the steps, 2 runs (129 atoms): 3,239 to 4,954 s each on 16 vCPUs (Intel Xeon).", "rev-vdW-DF2 relaxation of a slab in our DFT code (100 atoms): 225 s on 16 vCPUs (AMD EPYC).", "rev-vdW-DF2 single point on a slab in our DFT code, with a search for lower electronic states, 3 runs (100 to 129 atoms): 259 to 753 s each on 16 vCPUs (AMD EPYC, Intel Xeon).", "r²SCAN+rVV10 single point on a slab in our DFT code, with a search for lower electronic states, 2 runs (100 to 129 atoms): 455 to 1,136 s each on 16 vCPUs (AMD EPYC, Intel Xeon).", "optB88-vdW single point on a slab in our DFT code, with a search for lower electronic states, 2 runs (100 to 129 atoms): 285 to 382 s each on 16 vCPUs (AMD EPYC).", "RPBE single point on a slab in our DFT code, with a search for lower electronic states, 2 runs (100 to 129 atoms): 281 to 321 s each on 16 vCPUs (AMD EPYC, Intel Xeon).", "searches for saddles and their ends with a learned potential, and not DFT (129 atoms): 20 s on one shared H100.", "rev-vdW-DF2 force constants of an adsorbate by finite differences in our DFT code, 5 runs (129 atoms): 1,592 to 2,633 s each on 16 vCPUs (AMD EPYC)."]}